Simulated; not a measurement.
{"formula": "Zn8TeSe7", "space_group": "F-43m", "property": "point defect", "of": {"defect": "Al on Zn's site", "site": ["Zn", "16e", 0.1299, 0.1299, 0.1299]}, "method": {"name": "r²SCAN supercell at one k-point, searched from several starting structures in PBEsol, corrected for its size, and set against HSE06's band edges, with the energies of the states that are stable or nearly so from a larger supercell of 128 atoms", "program": "VASP 6.6.1, with our DFT code for the band edges and the permittivity, and pydefect 0.10.1 for the correction", "known_error": "Twenty donors' levels were 0.15 eV from measured ones on average, but the seven deeper than 0.1 eV were 0.4 off and the worst 1.4; formation energies were 0.5 eV off for Schottky and Frenkel pairs, nearly all in halides, and a like calculation of neutral oxygen vacancies was 0.8 eV off; those tests had no larger supercell."}, "notes": ["A DX centre isn't ruled out, since the search has missed that deep state of charge −1 in other such donors. Only the nearest neighbours are listed, so longer bonds may be left out. An element's sites are numbered in the order in which the structure lists them.", "The remaining notes are on the crystal's structure and ground state.", "The gap in r²SCAN is typically 20 to 30% too narrow, by our tests.", "With spin–orbit coupling a gap in r²SCAN is usually too narrow, so it needn't be nearer the real one than the gap without."], "caution": "Some of these results are doubtful; see the notes after them.", "structure": {"cell": {"a": 11.449}, "sites": [["Zn", "16e", 0.1299, 0.1299, 0.1299], ["Zn", "16e", 0.6247, 0.6247, 0.6247], ["Te", "4a", 0, 0, 0], ["Se", "4b", 0.5, 0.5, 0.5], ["Se", "24g", 0.5005, 0.25, 0.25]], "relaxed_in": "r²SCAN", "starting_structure": "an ordered model of a disordered alloy, made by putting other elements into a structure from the Materials Project or the Crystallography Open Database and relaxing it with the learned potential PET-OMat"}, "values": {"host_band_gap_eV": 2.12, "stable_charges": [1, 0], "transition_levels": [{"charges": "+1/0", "above_valence_band_eV": 2.1, "below_conduction_band_eV": 0.02, "kind": "shallow donor"}], "formation_energy_with_fermi_level_at_valence_band_top_eV": {"+1": -1.32, "0": 0.79}, "formation_energy_with_fermi_level_in_mid_gap_eV": -0.26, "growth_for_these_energies": {"favours_the_defect": "most", "chemical_potentials_from_elements_at_0_K_eV": {"Al": -0.07, "Zn": 0.0}, "in_equilibrium_with": ["the phases into which the crystal would decompose, in its place", "elemental Zn", "solid ZnTe from the Materials Project", "solid ZnAl₂Se₄ from the Materials Project"]}}, "ground_state": {"method": "r²SCAN", "program": "our DFT code", "energy_above_hull_meV_per_atom": 13, "magnetic_order": "none"}, "notes_on_the_results": {"notes": ["Charges from +1 to −1 were calculated, in a supercell of 64 atoms whose images lie 11.4 Å apart. There, at one mean-value k-point, away from Γ, VASP relaxed 18 defect structures with PBEsol, and then, with r²SCAN, the best at each charge that the defect held. A relaxation stops, often at its first step in the second functional, once it is predicted to gain under 4 meV more in the first or 8 meV in the second, and that gain is counted. One that runs out of steps may have up to 50 meV left. The size correction (after Kumagai and Oba) uses a static permittivity of 9.7. Each of two sites of Zn had its own search through the charges. The numbers here are for the site Zn1, on which the defect costs least in r²SCAN, to within 0.05 eV, at a charge of +1.", "Aligned by the mean electrostatic potential, HSE06's valence-band top lies 0.31 eV below r²SCAN's, and its conduction-band bottom 0.22 eV above r²SCAN's, whose gap is 1.60 eV with the supercell's settings. These values leave out spin–orbit coupling, which narrows the ground state's gap by 0.16 eV. Unless it is said below, a deep level stays put while those edges move, so its depth changes by that edge's shift.", "With r²SCAN, VASP also relaxed the states that are stable or nearly so in a larger supercell, of 128 atoms whose images lie 16.2 Å apart, and corrected them likewise. That changed their energies by 0.00 eV at +1. The results include those changes, while the structures and any other state's energy are the first cell's. Counting from the valence-band top, the first cell alone gave (+1/0) shallow, about 0.02 eV from the conduction-band bottom by a hydrogen-like model.", "The level (+1/0) is shallow: no deeper state of its electron was found by a search that began in PBEsol, and a hydrogen-like model with a calculated band mass of 0.14 free-electron masses binds it by roughly 0.02 eV.", "At a charge of +1, it has 3 Se at 2.40 Å and 1 Te at 2.56 Å, where Zn had 3 Se at 2.45 Å and 1 Te at 2.58 Å.", "These energies put the crystal 13 meV per atom above its competing phases of other formulas, which is within the functional's error, so it is taken as level with them, which narrows the chemical potentials' range or fixes them.", "The levels on the other site are only for information, and are from r²SCAN's energies in the first supercell, counted from HSE06's valence-band top. On Zn2 it costs 0.07 eV more in mid-gap, and has (+1/0) shallow, about 0.02 eV from the conduction-band bottom by a hydrogen-like model.", "With the Fermi level at the valence-band top, the formation energy is 3.86 eV at a charge of −1. By these runs that charge is never stable, and in a larger cell the defect may not keep it.", "With the Fermi level less than 1.32 eV above the valence-band top its energy is below zero, so it would form until it had pushed the Fermi level back."]}, "run_times": {"this_property": ["Our DFT code, r²SCAN single point (16 atoms, 3×3×3 k-mesh): 9 s on 4 vCPUs (Intel Xeon 6975P-C).", "Our DFT code, HSE06 single point with band energies (16 atoms, 3×3×3 k-mesh, bands at 1 k-point): 46 s on 16 vCPUs (AMD EPYC).", "Our DFT code, r²SCAN single point with band energies (16 atoms, 4×4×4 k-mesh, bands at 4 k-points): 11 s on 4 vCPUs (AMD EPYC).", "Our DFT code, r²SCAN DFPT Γ-point phonons, permittivity and Born charges with their ground state (16 atoms, 4×4×4 k-mesh, 4×4×4 k-mesh for the density and further k-points of its own for the field's response): 81 s on 16 vCPUs (AMD EPYC).", "pydefect, finite-size charge corrections, 17 runs: 1 to 3 s each on 4 vCPUs (AMD EPYC), summing to 39 s.", "Its runs, timed or not, include those on the perfect crystal, and any on an element, but not those behind its hull of competing phases."]}}